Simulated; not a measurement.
{"formula": "La2SeCl2", "space_group": "R-3m", "property": "Bader charges", "method": {"name": "r²SCAN+rVV10, with Bader's analysis of the density", "program": "our DFT code", "known_error": "In our tests on over 100 crystals, our DFT code's and VASP's mean charges of an element differed by 0.01 e in the median, and by about 0.3 e at most, in perchlorates, where our DFT code's match a calculation with all the electrons."}, "notes": ["A Bader charge is not an oxidation state: in a salt it's usually smaller, and in an alloy it also counts how the atoms share the space.", "Our own script averages the atoms' charges, and gives any maximum of the density on a bond between two like atoms of a non-metal or metalloid to those atoms.", "Electrons between the atoms, as in an electride, count as an atom's unless the density has a maximum there."], "values": {"mean_charges_e": {"La": 1.62, "Se": -1.64, "Cl": -0.8}, "mean_basin_volumes_Å3": {"La": 23.6, "Se": 31.5, "Cl": 33.2}}, "structure": {"cell": {"a": 4.229, "c": 28.15}, "sites": [["La", "6c", 0, 0, 0.3931], ["Se", "3a", 0, 0, 0], ["Cl", "6c", 0, 0, 0.2148]], "relaxed_in": "r²SCAN+rVV10", "starting_structure": "a calculated one from the Open Quantum Materials Database"}, "ground_state": {"method": "r²SCAN+rVV10", "program": "our DFT code", "energy_above_hull_meV_per_atom": 35, "magnetic_order": "none"}, "run_times": {"this_property": ["Our DFT code, r²SCAN+rVV10 single point with Bader charges (5 atoms, 722 k-points): 39 s on 4 vCPUs (Intel Xeon)."]}}